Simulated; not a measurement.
{"formula": "Ca2CeH8", "space_group": "Immm", "property": "band gap", "method": {"name": "HSE06, without phonons or spin–orbit coupling, but for the values that name the coupling", "program": "dft", "known_error": "In our three tests on gaps that end in an empty f level, HSE06 without spin–orbit coupling lay 0 to 1.1 eV above the measured optical gap."}, "notes": ["HSE06's band edges were sought on its k-mesh, at points where the ground state's bands lie at or near their edges, and where its own levels pointed to a narrower gap. So a place that symmetry doesn't fix is usually taken from those bands, and is only rough.", "The change that spin–orbit coupling makes to the gap is from HSE06 made self-consistent with it.", "Coordinates of k are in the reciprocal axes of the conventional cell.", "The remaining notes are on the crystal's structure and ground state.", "r²SCAN leaves the 4f electron of trivalent Ce at the Fermi level, which can make an insulator a metal. A partly filled 4f shell has several states in r²SCAN, and a calculation can end in one that is up to 0.1 eV per atom above the lowest."], "structure": {"cell": {"a": 3.609, "b": 5.574, "c": 11.13}, "sites": [["Ca", "4i", 0, 0, 0.3217], ["Ce", "2a", 0, 0, 0], ["H", "4h", 0, 0.2313, 0.5], ["H", "4j", 0.5, 0, 0.1375], ["H", "8l", 0, 0.2592, 0.1537]], "relaxed_in": "r²SCAN", "starting_structure": "a calculated one from the Alexandria database"}, "values": {"band_gap_eV": 2.1, "gap_type": "indirect, but nearly direct", "valence_top_at": "near k = (0, 0.37, 1)", "conduction_bottom_at": "near k = (0.11, 0, 1)", "least_direct_gap_eV": 2.11, "least_direct_gap_at": "near k = (0, 0.37, 1)", "band_gap_with_spin_orbit_eV": 2.03, "gap_type_with_spin_orbit": "direct", "conduction_bottom_with_spin_orbit_at": "near k = (0, 0.37, 1)", "least_direct_gap_with_spin_orbit_eV": 2.03}, "ground_state": {"method": "r²SCAN", "program": "dft", "energy_above_hull_meV_per_atom": 39, "band_gap_eV": 1.24, "magnetic_order": "none"}, "run_times": {"this_property": ["HSE06 single point with band energies (11 atoms, 135 k-points, bands at 7 k-points): 62 s on 16 vCPUs (AMD EPYC).", "r²SCAN+SOC single point with band energies (11 atoms, 48 k-points, with a search for the band edges over many further k-points): 9 s on 16 vCPUs (AMD EPYC).", "HSE06+SOC single point with band energies (11 atoms, 135 k-points, bands at 3 k-points): 2.4 min on 16 vCPUs (AMD EPYC).", "Together these used 57 vCPU-minutes."]}}